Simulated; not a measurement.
{"formula": "C12H12CdCl2N4", "space_group": "P-1", "property": "electric field gradients and quadrupole couplings", "method": {"name": "r²SCAN+rVV10", "program": "dft", "known_error": "In our tests on 74 crystals, 83 quadrupole couplings of various elements lay typically 10% from the measured ones, and within 25% four times in five, though small ones can be far off."}, "notes": ["The gradients are for atoms at rest. Vzz is the tensor's principal value of largest size. A coupling is the size of eQVzz/h, for the isotope's tabulated quadrupole moment Q (Stone, IAEA, INDC(NDS)-0833, 2021). A site's number counts its element's sites in the structure's order.", "Our tests had no ²H, and no ¹⁴N in a molecule. Where water or a CH₃, NH₃ or NH₄ group turns, a measured coupling is an average, and can be far smaller.", "The remaining notes are on the crystal's structure and ground state.", "In a crystal of molecules, the gap in r²SCAN+rVV10 was typically 35 to 45% narrower than by G₀W₀ in our tests."], "caution": "Some of these results are doubtful; see the notes after them.", "values": {"sites": {"Cd": {"Vzz_1e21_V_per_m2": -4.76, "asymmetry": 0.83}, "C1": {"Vzz_1e21_V_per_m2": 0.93, "asymmetry": 0.35}, "C2": {"Vzz_1e21_V_per_m2": 1.23, "asymmetry": 0.61}, "C3": {"Vzz_1e21_V_per_m2": -1.78, "asymmetry": 0.75}, "C4": {"Vzz_1e21_V_per_m2": -2.13, "asymmetry": 0.6}, "C5": {"Vzz_1e21_V_per_m2": -2.66, "asymmetry": 0.38}, "C6": {"Vzz_1e21_V_per_m2": 1.18, "asymmetry": 0.25}, "C7": {"Vzz_1e21_V_per_m2": -2.69, "asymmetry": 0.11}, "C8": {"Vzz_1e21_V_per_m2": -2.25, "asymmetry": 0.18}, "C9": {"Vzz_1e21_V_per_m2": 2.25, "asymmetry": 0.41}, "C10": {"Vzz_1e21_V_per_m2": 2.48, "asymmetry": 0.25}, "C11": {"Vzz_1e21_V_per_m2": 2.73, "asymmetry": 0.05}, "C12": {"Vzz_1e21_V_per_m2": 2.52, "asymmetry": 0.08}, "N1": {"Vzz_1e21_V_per_m2": -6.0, "asymmetry": 0.24, "isotope": "14N", "quadrupole_coupling_size_MHz": 2.97, "highest_NQR_line_MHz": 2.4}, "N2": {"Vzz_1e21_V_per_m2": -4.65, "asymmetry": 0.91, "isotope": "14N", "quadrupole_coupling_size_MHz": 2.3, "highest_NQR_line_MHz": 2.25}, "N3": {"Vzz_1e21_V_per_m2": 7.9, "asymmetry": 0.45, "isotope": "14N", "quadrupole_coupling_size_MHz": 3.91, "highest_NQR_line_MHz": 3.36}, "N4": {"Vzz_1e21_V_per_m2": -6.93, "asymmetry": 0.81, "isotope": "14N", "quadrupole_coupling_size_MHz": 3.43, "highest_NQR_line_MHz": 3.26}, "H1": {"Vzz_1e21_V_per_m2": 2.65, "asymmetry": 0.06, "isotope": "2H", "quadrupole_coupling_size_MHz": 0.183, "highest_NQR_line_MHz": 0.14}, "H2": {"Vzz_1e21_V_per_m2": 2.79, "asymmetry": 0.04, "isotope": "2H", "quadrupole_coupling_size_MHz": 0.193, "highest_NQR_line_MHz": 0.147}, "H3": {"Vzz_1e21_V_per_m2": 3.03, "asymmetry": 0.08, "isotope": "2H", "quadrupole_coupling_size_MHz": 0.21, "highest_NQR_line_MHz": 0.162}, "H4": {"Vzz_1e21_V_per_m2": 2.79, "asymmetry": 0.05, "isotope": "2H", "quadrupole_coupling_size_MHz": 0.193, "highest_NQR_line_MHz": 0.147}, "H5": {"Vzz_1e21_V_per_m2": 3.38, "asymmetry": 0.15, "isotope": "2H", "quadrupole_coupling_size_MHz": 0.234, "highest_NQR_line_MHz": 0.184}, "H6": {"Vzz_1e21_V_per_m2": 2.85, "asymmetry": 0.06, "isotope": "2H", "quadrupole_coupling_size_MHz": 0.197, "highest_NQR_line_MHz": 0.151}, "H7": {"Vzz_1e21_V_per_m2": 3.24, "asymmetry": 0.19, "isotope": "2H", "quadrupole_coupling_size_MHz": 0.224, "highest_NQR_line_MHz": 0.178}, "H8": {"Vzz_1e21_V_per_m2": 2.88, "asymmetry": 0.07, "isotope": "2H", "quadrupole_coupling_size_MHz": 0.199, "highest_NQR_line_MHz": 0.153}, "H9": {"Vzz_1e21_V_per_m2": 2.91, "asymmetry": 0.06, "isotope": "2H", "quadrupole_coupling_size_MHz": 0.201, "highest_NQR_line_MHz": 0.154}, "H10": {"Vzz_1e21_V_per_m2": 2.6, "asymmetry": 0.06, "isotope": "2H", "quadrupole_coupling_size_MHz": 0.18, "highest_NQR_line_MHz": 0.138}, "H11": {"Vzz_1e21_V_per_m2": 2.91, "asymmetry": 0.06, "isotope": "2H", "quadrupole_coupling_size_MHz": 0.201, "highest_NQR_line_MHz": 0.154}, "H12": {"Vzz_1e21_V_per_m2": 2.78, "asymmetry": 0.04, "isotope": "2H", "quadrupole_coupling_size_MHz": 0.192, "highest_NQR_line_MHz": 0.146}, "Cl1": {"Vzz_1e21_V_per_m2": -7.46, "asymmetry": 0.56, "Vzz_axis": "towards a neighbouring H", "isotope": "35Cl", "quadrupole_coupling_size_MHz": 14.7, "highest_NQR_line_MHz": 7.75}, "Cl2": {"Vzz_1e21_V_per_m2": 9.39, "asymmetry": 0.07, "Vzz_axis": "towards a neighbouring Cd", "isotope": "35Cl", "quadrupole_coupling_size_MHz": 18.5, "highest_NQR_line_MHz": 9.28}}}, "structure": {"cell": {"a": 7.78, "b": 9.858, "c": 9.965, "alpha": 92.88, "beta": 115.2, "gamma": 106.98}, "sites": [["Cd", "2i", 0.2279, 0.1644, 0.0191], ["C", "2i", 0.2081, 0.259, 0.5785], ["C", "2i", 0.2195, 0.4452, 0.7728], ["C", "2i", 0.2252, 0.3026, 0.7211], ["C", "2i", 0.2391, 0.4827, 0.926], ["C", "2i", 0.2404, 0.1284, 0.5807], ["C", "2i", 0.2574, 0.0349, 0.4693], ["C", "2i", 0.2567, 0.622, 0.1165], ["C", "2i", 0.2684, 0.4878, 0.1527], ["C", "2i", 0.2645, 0.7295, 0.2172], ["C", "2i", 0.292, 0.458, 0.2932], ["C", "2i", 0.2856, 0.6975, 0.3562], ["C", "2i", 0.3004, 0.5649, 0.3939], ["N", "2i", 0.239, 0.6144, 0.9726], ["N", "2i", 0.2563, 0.4033, 0.0313], ["N", "2i", 0.2601, 0.2023, 0.8048], ["N", "2i", 0.2679, 0.0977, 0.7168], ["H", "2i", 0.0789, 0.4571, 0.6909], ["H", "2i", 0.1168, 0.9437, 0.4027], ["H", "2i", 0.178, 0.3155, 0.486], ["H", "2i", 0.2941, 0.0967, 0.3916], ["H", "2i", 0.2323, 0.6945, 0.9124], ["H", "2i", 0.2571, 0.8331, 0.1889], ["H", "2i", 0.3007, 0.011, 0.7577], ["H", "2i", 0.3048, 0.3556, 0.3219], ["H", "2i", 0.2926, 0.7762, 0.4396], ["H", "2i", 0.3401, 0.5308, 0.7649], ["H", "2i", 0.3215, 0.5481, 0.5057], ["H", "2i", 0.3768, -0.0084, 0.5293], ["Cl", "2i", 0.0537, 0.8874, 0.8951], ["Cl", "2i", 0.4427, 0.8244, 0.7713]], "relaxed_in": "r²SCAN+rVV10", "starting_structure": "a measured one from the Crystallography Open Database"}, "ground_state": {"method": "r²SCAN+rVV10", "program": "dft", "energy_above_hull_meV_per_atom": 172, "magnetic_order": "none"}, "notes_on_the_results": {"notes": ["By Löwdin's projections, Cl1's p orbital along the axis of Vzz holds 1.96 electrons, and the two across it 1.87 each on average; Cl2's p orbital along the axis of Vzz holds 1.83 electrons, and the two across it 1.95 each on average. These counts move charge from anions to cations, so they compare only between sites with like neighbours, and to about 0.03 electron. In our tests an imbalance of under 0.2 electron followed the gradient poorly.", "Where the asymmetry is near 1, Vzz's sign and axis say little.", "The remaining notes are on the crystal's structure and ground state.", "Its volume ends 6% smaller than in the measured structure from which it began. The calculation leaves out thermal and zero-point expansion."]}, "run_times": {"this_property": ["r²SCAN+rVV10 single point with electric field gradients (62 atoms, 60 k-points): 29 s on 16 vCPUs (Intel Xeon).", "r²SCAN+rVV10 single point (62 atoms, 60 k-points): 59 s on 16 vCPUs (Intel Xeon).", "Together these used 23 vCPU-minutes."]}}